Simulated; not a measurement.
{"formula": "BaSc2Si3O10", "space_group": "P2_1/m", "property": "point defect", "of": {"defect": "Sc on Ba's site"}, "method": {"name": "HSE06 supercell at one k-point, with the atoms held where r²SCAN left them after a search in PBEsol, and corrected for its size", "program": "VASP 6.6.1, with our DFT code for the band gap and the permittivities, and pydefect 0.10.1 for the correction"}, "notes": ["Charges from +1 to −3 were calculated, in a supercell of 96 atoms whose images lie 9.6 Å apart. There, at one mean-value k-point, away from Γ, VASP relaxed 22 defect structures with PBEsol, and then, with r²SCAN, the best at each charge that the defect held. A relaxation stops, often at its first step in the second functional, once it is predicted to gain under 4 meV more in the first or 8 meV in the second, and that gain is counted. One that runs out of steps may have up to 50 meV left. The size correction (after Kumagai and Oba) uses a static permittivity of 9.6 to 10.5 by axis.", "VASP then ran HSE06 on five of the defect's structures and on the perfect cell, with the atoms held. Those are the states that were stable in r²SCAN or might become so, with any other spin that lay lowest in PBEsol but that neither of the two could hold, and the hybrid hasn't tested any other charge. The valence-band top is the perfect cell's highest level, moved by r²SCAN's step from its k-point to the true top, and the gap of 6.8 eV is HSE06's by our DFT code.", "Where Sc has a partly filled d or f shell, its levels are less sure, since its structures and spins come from semilocal functionals, and a hybrid too can misplace such a shell.", "Only the nearest neighbours are listed, so longer bonds may be left out.", "The remaining notes are on the crystal's structure and ground state.", "The gap in r²SCAN is typically 20 to 30% too narrow, by our tests."], "caution": "Some of these results are doubtful; see the notes after them.", "structure": {"cell": {"a": 5.281, "b": 11.948, "c": 6.602, "beta": 107.19}, "sites": [["Ba", "2e", 0.2396, 0.25, 0.4758], ["Sc", "4f", 0.1518, 0.6018, 0.1777], ["Si", "2e", 0.427, 0.25, 0.0121], ["Si", "4f", 0.3028, 0.5537, 0.7104], ["O", "2e", 0.1238, 0.25, 0.8614], ["O", "2e", 0.6539, 0.25, 0.8928], ["O", "4f", 0.102, 0.5424, 0.8577], ["O", "4f", 0.1482, 0.6116, 0.4865], ["O", "4f", 0.4566, 0.0608, 0.6989], ["O", "4f", 0.4587, 0.1424, 0.1686]], "relaxed_in": "r²SCAN", "starting_structure": "a measured one from the Crystallography Open Database"}, "values": {"host_band_gap_eV": 6.84, "stable_charges": [1, 0, -2, -3], "transition_levels": [{"charges": "+1/0", "above_valence_band_eV": 4.56, "below_conduction_band_eV": 2.27}, {"charges": "0/-2", "above_valence_band_eV": 5.97, "below_conduction_band_eV": 0.87}, {"charges": "-2/-3", "above_valence_band_eV": 6.46, "below_conduction_band_eV": 0.38}]}, "ground_state": {"method": "r²SCAN", "program": "our DFT code", "energy_above_hull_meV_per_atom": 0, "magnetic_order": "none"}, "notes_on_the_results": {"notes": ["As the Fermi level rises through the gap, the defect's charge goes from +1 to 0, then −2, then −3. (+1/0) lies 4.56 eV above the valence-band top and 2.27 eV below the conduction-band bottom. (0/−2) lies 5.97 eV above the valence-band top and 0.87 eV below the conduction-band bottom. It takes more than one electron at once (negative U), and there the charge −1 lies 0.18 eV higher. (−2/−3) lies 6.46 eV above the valence-band top and 0.38 eV below the conduction-band bottom.", "Counting from the valence-band top, the study from r²SCAN's energies, in the same gap, has (+1/0) at 4.60 eV; (0/−2) at 5.81 eV; (−2/−3) at 6.41 eV.", "At a charge of +1, it has 6 O at 2.00 to 2.65 Å, where Ba had 8 O at 2.70 to 2.97 Å (of which 2 O are now 3.60 Å away), and lies 0.8 Å off the site. At a charge of 0, with one unpaired electron and 96% of the atoms' spin on one Sc, it has 6 O at 2.21 to 2.74 Å, where Ba had 8 O at 2.70 to 2.97 Å (of which 2 O are now 3.43 Å away), and lies 0.6 Å off the site. At a charge of −2, with one unpaired electron and 90% of the atoms' spin on three Sc, it has 5 O at 2.03 to 2.48 Å, where Ba had 8 O at 2.70 to 2.97 Å (of which 3 O are now 3.62 to 3.65 Å away), and lies 1.0 Å off the site, and one O atom has moved 1.4 Å away from the defect's site. At a charge of −3, it has 5 O at 2.08 to 2.62 Å, where Ba had 8 O at 2.70 to 2.97 Å (of which 3 O are now 3.61 Å away), and lies 1.0 Å off the site, and one O atom has moved 1.5 Å away from the defect's site.", "In the study in r²SCAN, the last electron at a charge of −2 and −3 is bound hardly more deeply, if at all, than one that traps itself in the perfect crystal, which gains 0.98 eV with its self-interaction avoided. So it may belong or pass to the host, and those charges may not be stable. HSE06 often makes so wide a gap too narrow, by a few tenths of an eV or, in the widest, by over 2 eV, so levels may lie further from one edge or both than is given, and one just inside the true gap may be missed."], "on_the_method": {"known_error": "This sort of defect wasn't checked systematically, but donors' levels deeper than 0.1 eV were 0.3 eV from measured ones on average, and anion vacancies' 0.5 eV."}}, "run_times": {"this_property": ["Our DFT code, r²SCAN single point (32 atoms, 24 k-points): 22 s on 4 vCPUs (AMD EPYC).", "Our DFT code, HSE06 single point with band energies (32 atoms, 12 k-points, bands at 3 k-points): 1.8 min on 16 vCPUs (AMD EPYC).", "Our DFT code, r²SCAN single point with band energies (32 atoms, 48 k-points, bands at 4 k-points): 25 s on 16 vCPUs (AMD EPYC).", "Our DFT code, r²SCAN DFPT Γ-point phonons, permittivity and Born charges with their ground state (32 atoms, 24 k-points, further k-points of its own for the field's response): 81 s on 16 vCPUs (AMD EPYC).", "pydefect, finite-size charge corrections, 27 runs: 2 to 4 s each on 4 vCPUs, summing to 66 s.", "Its runs, timed or not, include those on the perfect crystal, and the semilocal search for the defect's structures."]}}